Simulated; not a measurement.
{"step": "Ir(CH2CHCH2)* → Ir(CH2CHCH)* + H*", "covered_by": "Si*, 24 in the cell, or 15.3 a nm²", "face": "IrSi(011)", "about": "Part of a network of reactions for the thermal atomic layer deposition of IrSi on itself. The slab was cut from the crystal at rev-vdW-DF2's lattice (a = 5.556, b = 3.295, c = 6.265 Å), and is 7.4 Å thick, with its lowest 50% of atoms held and Si outermost. In rev-vdW-DF2 it had the lowest surface energy, by only 1 to 3%, of 38 endings of 9 low-index faces that aren't polar, each in its smallest cell, at chemical potentials midway between those of the film's equilibria with its two neighbouring solids. In rev-vdW-DF2's tests of this slab with Cl, CO and an adatom, a finer k-mesh than the energies' moved an energy of adsorption by up to 0.03 eV (1.6%), and more held layers by 0.07 eV (4.1%), where the percentages are of those energies' mean size.", "method": "Plane-wave PAW DFT in our DFT code. rev-vdW-DF2 made the structures and vibrations, from starts that learned potentials proposed, and r²SCAN+rVV10, optB88-vdW and RPBE are single points on those structures. optB88-vdW is close kin to rev-vdW-DF2, so their agreement shows little. RPBE has no dispersion, so it binds large fragments too weakly, to the slab and to each other. A star marks what is adsorbed. Energies are electronic, with no zero-point energy unless they say so. PET-MAD ran with D3 dispersion. The slab is Ir48Si48, with its lowest 48 atoms held, in a cell of 1.57 nm² by 27.5 Å, with a dipole correction. Its k-mesh is 2×2 shifted for structures and 2×2 shifted for energies, which are extrapolated from a Gaussian smearing of 0.2 eV. Each energy had a search for lower electronic states. rev-vdW-DF2's also tested for a magnet, and the other methods have spin only where it found one. In a bond or a structure the slab's atoms are marked (s) and the layer's (l), and z is from the slab's highest atom under the layer alone. Atoms count as bonded within 1.22 times the sum of their covalent radii plus 0.1 Å, and hollows of different stacking aren't told apart. Wavenumbers are with the slab held still, so by the reduced mass the stretch of a bond to one of its atoms is too low, by up to about half where that atom is much the lighter. The layer is held still too, so the stretch of a heavy atom's bond to one of its light atoms can be several times too low. The layer serves as the surface. Its atoms stay near their places in the lowest arrangement found in which all touch the slab, and none of the slab's moves by over about 1.8 Å. Each energy is taken against that layer alone. Whatever the equation names is added to the whole layer. Whether such a layer would form, or last at a process's temperature, isn't tested here. Each reactant and product is at its lowest found, in a cell of its own with the whole layer.", "the_layer_alone_in_rev-vdW-DF2": {"copies_by_their_bonds": {"Si to 2 Ir and 1 Si": 7, "Si to 1 Si": 7, "Si to 1 Ir and 1 Si": 6, "Si to 1 Ir and 2 Si": 3, "Si to 2 Ir": 1}, "contacts_of_bonding_length_between_copies": {"Si–Si": 36}}, "search": "The learned potential PET-MAD began 18 scans and 40 guesses with the bonds half made, and refined the lowest. Another search began from a low pose of Ir(CH2CHCH2)* that DFT had relaxed. DFT tried only the lowest few paths, and a lower one may exist. Moves between sites are taken to be faster than the step.", "known_errors": ["Against 15 barriers of small molecules on Ru, Rh, Ir and NiAl, derived from measurements (three are those of functionals that match molecular beams, one of them RPBE), the mean absolute error was 0.41 eV (46% of the mean size) in rev-vdW-DF2, 0.50 (55%) in r²SCAN+rVV10, 0.35 (39%) in optB88-vdW and 0.16 (18%) in RPBE. On average rev-vdW-DF2 put the 7 from the gas 0.56 eV (77%) too low, the 5 splittings on the surface 0.29 eV (31%) too low and the 3 recombinations 0.28 eV (22%) too high. In rev-vdW-DF2, 29 differences between them of over 0.2 eV (0.87 on average) were 58% off, and 86% had the right sign. So rev-vdW-DF2 missed our pass mark (0.2 eV and 25%, with differences under 50% off and 85% right in sign). RPBE met it. Trends between faces are barely tested. No measured case had a halogen, a precursor or a large ligand, or was on Mo or a silicide.", "In all 26 whole reactions that were checked against tabulated enthalpies (of metal halides, carbonyls and RuO₄), all four methods put the way from the gaseous precursor to the film too far uphill, by a mean 1.6 to 1.9 eV a molecule (47% to 57% of the mean size). Their spread doesn't show this error, and how it's shared among the steps is unknown.", "That check is of clean faces. Among spectators only two values were checked, water's binding among O on Ru and CO's barrier to burning among O on Rh (with 0.44 of a layer, against the measured 0.5), and the mean absolute error was 0.18 eV (20% of the mean size) in rev-vdW-DF2, 0.33 (37%) in r²SCAN+rVV10, 0.18 (21%) in optB88-vdW and 0.27 (30%) in RPBE. These are too few for a pass.", "A lower arrangement may exist. A fragment that is no step's reactant has seldom had such a start.", "Of 161 random states and tops on covered faces, a search twice as long from another seed found one lower by over 0.1 eV for 29 (18%), by 1.12 eV at most, and only a higher one for 25. It found one for 1 of the 2 that had none.", "In 14 random cases with no spin in the narrower cells, VASP's r²SCAN+rVV10 gave the saddles' heights over their two ends within 0.008 eV of this program's on average (1.0% of their mean size), and 0.04 eV at worst."], "outcome": "The top is a saddle that was converged on DFT's forces, with a negative curvature along its mode. DFT relaxations from its two sides gave the structures before and after it. Those could stop at 0.05 eV/Å, so either may be a shelf and no true minimum.", "top_above_the_reactants_eV": {"covered": {"rev-vdW-DF2": 2.38, "r²SCAN+rVV10": 2.5, "optB88-vdW": 2.4, "RPBE": 2.45, "range": "0.12 eV, 5% of their mean size (0.12 eV without RPBE)"}, "clean": {"rev-vdW-DF2": 1.46, "r²SCAN+rVV10": 1.49, "optB88-vdW": 1.56, "RPBE": 1.62}}, "top_above_the_products_eV": {"covered": {"rev-vdW-DF2": 2.55, "r²SCAN+rVV10": 2.69, "optB88-vdW": 2.74, "RPBE": 2.64, "range": "0.19 eV, 7% of their mean size (0.19 eV without RPBE)"}, "clean": {"rev-vdW-DF2": 0.94, "r²SCAN+rVV10": 1.13, "optB88-vdW": 0.89, "RPBE": 0.76}}, "reaction_energy_eV": {"covered": {"rev-vdW-DF2": -0.17, "r²SCAN+rVV10": -0.19, "optB88-vdW": -0.34, "RPBE": -0.19, "range": "0.17 eV, 76% of their mean size (0.17 eV without RPBE)", "signs": "agree"}, "clean": {"rev-vdW-DF2": 0.52, "r²SCAN+rVV10": 0.36, "optB88-vdW": 0.67, "RPBE": 0.86}}, "rise_of_the_top_from_the_clean_face_eV": {"rev-vdW-DF2": -1.04, "r²SCAN+rVV10": -1.09, "optB88-vdW": -1.1, "RPBE": -1.0, "range": "0.10 eV, 9% of their mean size (0.06 eV without RPBE)", "signs": "agree"}, "rates": {"about": "By transition-state theory, at kT/h over the highest in free energy of the top and the two sides, with no tunnelling, diffusion or count of equivalent paths. Where two fragments meet, a constant is per site, and is to be multiplied by both coverages. The adsorbate's atoms vibrate harmonically on a rigid slab, with imaginary modes and those under 50 cm⁻¹ raised to that, which understates the entropy of what is loosely bound. They leave out the layer's own vibrations and the entropy of its arrangements.", "°C": [200, 300, 400], "forward": {"rev-vdW-DF2_zero_point_change_to_the_top_eV": -0.19, "rev-vdW-DF2_prefactor_over_the_top_at_300_°C_per_s": "5.4e+12", "log10_rate_constant_per_s": {"rev-vdW-DF2": [-10.6, -6.5, -3.6], "r²SCAN+rVV10": [-11.9, -7.6, -4.5], "optB88-vdW": [-10.8, -6.6, -3.7], "RPBE": [-11.4, -7.1, -4.1], "range": [1.3, 1.1, 0.9], "range_without_RPBE": [1.3, 1.1, 0.9]}}, "backward": {"rev-vdW-DF2_zero_point_change_to_the_top_eV": -0.08, "rev-vdW-DF2_prefactor_over_the_top_at_300_°C_per_s": "5.4e+12", "log10_rate_constant_per_s": {"rev-vdW-DF2": [-13.7, -9.0, -5.7], "r²SCAN+rVV10": [-15.2, -10.3, -6.8], "optB88-vdW": [-15.7, -10.7, -7.2], "RPBE": [-14.6, -9.8, -6.4], "range": [2.0, 1.7, 1.5], "range_without_RPBE": [2.0, 1.7, 1.5]}}}, "in_rev-vdW-DF2": {"apart": {"Ir(CH2CHCH2)*": "Ir to 1 Ir and 6 Si; C to 1 Si", "Ir(CH2CHCH)*": "Ir to 1 Ir and 6 Si; C to 1 Si", "H*": "H to 1 Si"}, "along_the_path": {"before": {"eV_against_the_top_on_the_structures_mesh": -2.37, "parting_C2–H4_Å": 1.1, "bonded": "Ir to 1 Ir and 6 Si; C to 1 Si"}, "top": {"eV_against_the_top_on_the_structures_mesh": 0.0, "parting_C2–H4_Å": 1.84, "bonded": "Ir to 1 Ir and 6 Si; C to 1 Si; H to 1 Si"}, "after": {"eV_against_the_top_on_the_structures_mesh": -1.89, "parting_C2–H4_Å": 3.16, "bonded": "Ir to 1 Ir and 6 Si; C to 1 Si; H to 1 Si"}}, "at_the_top": {"bonds_to_the_slab_Å": {"Ir1–Si(l)": [2.45, 2.48, 2.51, 2.52, 2.54], "Ir1–Si(s)": [2.48], "Ir1–Ir(s)": [2.98], "C2–Si(l)": [1.82], "H4–Si(l)": [1.6]}, "own_bonds_Å": {"C2–H3": 1.09, "Ir1–C5": 2.29, "C2–C5": 1.49, "C5–H6": 1.1, "Ir1–C7": 2.25, "C5–C7": 1.42, "C7–H8": 1.09, "C7–H9": 1.09}, "bader_charge_e": -2.13, "bader_charges_e": {"Ir1": -0.95, "C2": -0.78, "H3": 0.06, "H4": -0.43, "C5": -0.07, "H6": 0.05, "C7": -0.1, "H8": 0.04, "H9": 0.05}, "work_function_eV": {"the_layer_alone": 4.74, "with_it": 4.45}, "wavenumbers_cm-1": "764i 112 124 134 146 197 241 347 367 490 593 671 772 783 869 901 944 1020 1110 1192 1329 1445 1537 2949 3013 3051 3099", "structure_Å": "Ir1 0.00 0.00 1.92; C2 -1.10 1.60 4.19; H3 -1.36 2.10 5.13; H4 -2.18 0.11 4.17; C5 0.20 0.90 4.01; H6 1.09 1.55 4.06; C7 0.43 -0.49 4.07; H8 -0.31 -1.16 4.52; H9 1.46 -0.85 4.14; Ir(s) -0.77 -0.97 -0.78; Si(s) -0.57 1.30 -0.11; Si(l) -2.24 -0.64 2.76; Si(l) 0.20 -2.27 1.02; Si(l) -1.59 1.88 2.46; Si(l) 2.26 -0.82 1.21; Si(l) 1.82 1.52 1.02"}}, "notes": ["Ir(CH2CHCH)* is bound differently on the clean face (Ir to 4 Ir and 2 Si; C to 1 Ir and 1 Si), so the two faces' values are of unlike states."], "doubts": ["Some of these results are doubtful; see the notes after them."], "notes_on_the_results": {"doubts": ["Ir(CH2CHCH2)* moves an atom of the slab or the layer by 1.53 Å, so it doesn't simply lie on the face as that was cut.", "In rev-vdW-DF2 1 of 7 starts of Ir(CH2CHCH2)* didn't stay as they were. The lowest of those moved an atom of the surface by 1.7 Å, 0.94 eV above the given state.", "Ir(CH2CHCH)* moves an atom of the slab or the layer by 1.43 Å, so it doesn't simply lie on the face as that was cut.", "H* moves an atom of the slab or the layer by 1.38 Å, so it doesn't simply lie on the face as that was cut.", "The top moves an atom of the slab or the layer by 1.2 Å, so it doesn't simply lie on the face as that was cut.", "The layer itself may not last. In rev-vdW-DF2 a structure of it in which a copy rose out of contact with the slab lay 0.23 eV lower, and was set aside."]}, "run_times": ["a search for a fragment's layers with the learned potential PET-MAD (132 atoms): 5,184 s on 16 vCPUs (AMD EPYC).", "anneals by molecular dynamics, and relaxations with a learned potential, and not DFT (120 atoms): 86 s on one shared H100.", "relaxations with a learned potential, and not DFT (120 atoms): 2 s on one shared H100.", "rev-vdW-DF2 relaxation of a slab in our DFT code, 5 runs (120 atoms): 141 to 278 s each on 16 vCPUs (AMD EPYC).", "rev-vdW-DF2 single point on a slab in our DFT code, with a search for lower electronic states, 4 runs (120 to 129 atoms): 59 to 606 s each on 16 vCPUs (AMD EPYC, Intel Xeon).", "a search for a fragment's poses with the learned potential PET-MAD (129 atoms): 1,106 s on 16 vCPUs (AMD EPYC).", "a search for a step's saddles with the learned potential PET-MAD, 2 runs (129 atoms): 2,083 to 2,412 s each on 16 vCPUs (AMD EPYC).", "rev-vdW-DF2 search for a saddle and its ends in our DFT code, with the learned potential PET-MAD choosing the steps, 2 runs (129 atoms): 3,206 to 7,118 s each on 16 vCPUs (Intel Xeon).", "r²SCAN+rVV10 single point on a slab in our DFT code, with a search for lower electronic states, 2 runs (120 to 129 atoms): 173 to 219 s each on 16 vCPUs (AMD EPYC).", "optB88-vdW single point on a slab in our DFT code, with a search for lower electronic states, 2 runs (120 to 129 atoms): 71 to 178 s each on 16 vCPUs (Intel Xeon).", "RPBE single point on a slab in our DFT code, with a search for lower electronic states, 2 runs (120 to 129 atoms): 64 to 157 s each on 16 vCPUs (Intel Xeon).", "rev-vdW-DF2 force constants of an adsorbate by finite differences in our DFT code, 2 runs (129 atoms): 880 to 1,410 s each on 16 vCPUs (AMD EPYC, Intel Xeon)."]}